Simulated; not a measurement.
{"formula": "CuMnTe4O10", "space_group": "P4_2/nbc", "property": "electric field gradients and quadrupole couplings", "method": {"name": "r²SCAN+U (U = 1.7 eV on Mn)", "program": "dft", "known_error": "In our tests on 74 crystals, none a known magnet or with a U, 83 quadrupole couplings lay typically 10% from the measured ones, but small ones can be far off, and in four salts with nearly degenerate d orbitals Fe's Mössbauer splittings were mostly 1.6 to 3 times too large."}, "notes": ["The gradients are for atoms at rest. Vzz is the tensor's principal value of largest size. A coupling is the size of eQVzz/h, for the isotope's tabulated quadrupole moment Q (Stone, IAEA, INDC(NDS)-0833, 2021). A site's number counts its element's sites in the structure's order.", "Spin–orbit coupling is left out, which can move the gradients at and beside Te. In our tests it moved some heavy elements' by next to nothing, and Bi's in Bi₂Se₃ by over half.", "The gradients are those of the magnetic state, whose order, uneven filling of the orbitals or slight distortion can give a site a gradient or an asymmetry that the structure's symmetry forbids. Where it makes a site's atoms differ, the largest is given. An NQR line leaves out the hyperfine field of that order, which would split it.", "The remaining notes are on the crystal's structure and ground state.", "r²SCAN+U can choose the wrong magnetic order, or give one to a crystal that really has none."], "caution": "The crystal's structure or ground state is in some doubt; see the notes after the results.", "structure": {"origin_choice": 2, "cell": {"a": 8.799, "c": 12.725}, "sites": [["Cu", "4c", 0.25, 0.25, 0.25], ["Mn", "4a", 0.25, 0.25, 0], ["Te", "16k", 0.0378, 0.5703, 0.1174], ["O", "8j", 0.5477, 0.5477, 0.25], ["O", "16k", 0.0215, 0.1214, 0.9515], ["O", "16k", 0.1152, 0.1705, 0.3619]], "relaxed_in": "r²SCAN+U (U = 1.7 eV on Mn)", "starting_structure": "a calculated one from the Materials Project"}, "values": {"sites": {"Cu": {"Vzz_1e21_V_per_m2": -16.3, "asymmetry": 0.02, "Vzz_axis": "at right angles to c", "isotope": "63Cu", "quadrupole_coupling_size_MHz": 86.7, "highest_NQR_line_MHz": 43.4}, "Mn": {"Vzz_1e21_V_per_m2": -3.42, "asymmetry": 0.29, "isotope": "55Mn", "quadrupole_coupling_size_MHz": 27.3, "highest_NQR_line_MHz": 8.05}, "Te": {"Vzz_1e21_V_per_m2": -49.2, "asymmetry": 0.43}, "O1": {"Vzz_1e21_V_per_m2": 11.4, "asymmetry": 0.63, "isotope": "17O", "quadrupole_coupling_size_MHz": 7.04, "highest_NQR_line_MHz": 1.98}, "O2": {"Vzz_1e21_V_per_m2": 10.5, "asymmetry": 0.22, "isotope": "17O", "quadrupole_coupling_size_MHz": 6.5, "highest_NQR_line_MHz": 1.93}, "O3": {"Vzz_1e21_V_per_m2": 10.9, "asymmetry": 0.58, "isotope": "17O", "quadrupole_coupling_size_MHz": 6.78, "highest_NQR_line_MHz": 1.92}}}, "ground_state": {"method": "r²SCAN+U", "program": "dft", "energy_above_hull_meV_per_atom": 0, "magnetic_order": "antiferromagnetic", "kind_of_order_is_decided_in_this_method": false}, "notes_on_the_results": {"notes": ["Among the atoms of Cu, Vzz lies along 2 different directions.", "By Löwdin's projections, Cu's d orbitals hold 9.27 electrons, and dxy + dx²−y² − (dxz + dyz)/2 − dz² is −0.64, with z along the axis of Vzz. These counts move charge from anions to cations, so they compare only between sites with like neighbours, and to about 0.03 electron. A positive imbalance makes Vzz more positive, but uneven p orbitals, which aren't counted, often outweigh it.", "The remaining notes are on the crystal's structure and ground state.", "The magnetic order is undecided, since the lowest states are too close to rank with confidence.", "The crystal has moments on Cu, which has no U, and in our tests on such compounds the gap in r²SCAN+U was typically a third of HSE06's."]}, "run_times": {"this_property": ["r²SCAN+U single point with electric field gradients (64 atoms, 36 k-points, spin-polarised): 2.6 min on 16 vCPUs (AMD EPYC).", "r²SCAN+U single point (64 atoms, 36 k-points, spin-polarised): 3.8 min on 16 vCPUs (AMD EPYC).", "Together these used 1.7 vCPU-hours."]}}